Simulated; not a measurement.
{"what": "Modifying a surface, as before an etch: added HBr, on bare tetragonal SrTiO₃(001), TiO₂-ended", "coverage": "12 HBr molecules in the cell, which is 9.9 per nm², or 3 for each (1×1) cell of the unreconstructed face (a tetragonal cell, with twice the cubic one's area)", "series": "The coverage changes, through 1, 3, 6, 9 and 12 in the cell.", "method": "Plane-wave PAW DFT in our DFT code, with a smooth cutoff centred on 570 eV, a Γ-centred 2×2 mesh, a dipole correction, and Gaussian smearing of 0.02 eV, extrapolated to zero. Slabs and gases were relaxed in r²SCAN+rVV10. RPBE, rev-vdW-DF2 and HSE06 are single points on the r²SCAN+rVV10 structures and lattice, and of those only rev-vdW-DF2 has dispersion. The cell keeps the untreated lattice, so a modified layer can be strained. Energies have no zero-point, thermal or spin–orbit terms, and none is a barrier. Each slab's energy had a search for lower electronic states, spin-polarised ones included (a lighter one in HSE06). Each gas is the lowest of a few shapes, in each functional's own lowest spin, which needn't be the measured ground state.", "starting_surface": "Sr₁₆Ti₂₄O₆₄, over 121.1 Å². The slab was cut from the bulk crystal, with 5 planes, of which the lowest 2 are held. Its back is bare and relaxed. This slab is the plain cut of the crystal's low-temperature form, and leaves out any reconstruction of the real face.", "search": "Basin hopping with short anneals, on the learned potentials PET-MAD-XS and PET-MAD-S (1.6), which have no spin, tried 22,306 structures, with the added atoms on the surface, in its bonds and beneath it. From the lowest, 400 more were tried on another learned potential. The lowest structures at a neighbouring coverage (after a further search), with other added elements and at a lower coverage (with whole molecules added) were also tried here, first on a learned potential. The structure shown was missed by this coverage's own search, and found by a further search from a neighbouring coverage's lowest. The surface's own atoms could move, but none was added or lost. A structure didn't count if a molecule had come off (but for a hydride that hydrogen bonds hold), if two like added atoms had bonded, if one lay among the held atoms, or if it stood over 6 Å above the starting top. DFT calculated 26 of them and relaxed 14, with PET-MAD-S choosing the optimiser's steps. The lowest in this cell needn't be the real surface's form, nor one that it can reach.", "known_errors": "This surface's values haven't been checked against measurements. On elemental metals, r²SCAN+rVV10 overbound 14 measured adatoms by a mean 12% of their bonds (0.41 eV), and RPBE erred by 5%. Against nine measured enthalpies of reactions among main-group gases, the bare electronic energies were off by a mean 2% (0.16 eV) in r²SCAN+rVV10, 8% in RPBE, 5% in rev-vdW-DF2 and 2% in HSE06. Against four of tungsten's fluorides, which also lack spin–orbit coupling, r²SCAN+rVV10 overbound by a mean 7% (0.9 eV). Removal energies haven't been checked against measurements, and aren't etch rates. They can jump by several eV between coverages, with how well the hole heals. Of about 1,600 whose remaining atoms another calculation also reached, a fifth were over 10% lower with the rest in its lowest known form. RPBE's removal energies can be far below the others'. In one test each on Si, TiN and HfO₂, relaxing the slabs in RPBE at its own volume raised them by 1, 5 and 19% (up to 0.65 eV), which closed under a fifth of that difference. A second search, twice as hard and from another seed, ended over 0.05 eV a cell above or below the first in 3 of 78 plain overlayers, and in 33 of 76 rebuilt layers. Those 33 differed by a median 3% of the mean reaction energy (0.04 eV), and four by over 10%. On the same structures and one k-point, VASP differed from our DFT code by a mean 0.7% in both 173 reaction energies (0.01 eV) and 100 removal energies (0.03 eV). Lower structures can still have been missed. A rebuilt layer's shift of levels depends on the structure that its search ended in, which all the methods share. In 76 such layers a second search moved it by a mean 22% (0.24 eV) in r²SCAN+rVV10, and by up to 2 eV, with a change of sign. It moved 78 plain overlayers' shifts by a mean 4%, and seven of those by 0.05 to 0.5 eV.", "lowest_structure_in_r²SCAN+rVV10": "Back bonds broken in the cell: 8. Added atoms that lie beneath a neighbour, other than H on N, O or a halogen: 0. Atoms other than H, N, O, S and halogens that lie over 1.2 Å from the starting places that they best match: 2 Sr (up to 4.0 Å; 2 lifted by over 1.5 Å, and at most 4.0). Still whole: 4 of the 12 HBr.", "reaction_energies_eV (negative is downhill)": [{"reaction": "HBr(g) → HBr(surface, split or whole)", "mean_from_the_starting_surface": {"r²SCAN+rVV10": -1.25, "RPBE": -0.65, "rev-vdW-DF2": -1.09, "HSE06": -1.0}, "methods_on_its_sign": "they agree", "mean_from_9_to_12_in_the_cell": {"RPBE": 0.0, "rev-vdW-DF2": -0.37, "HSE06": -0.17}}], "taking_off_an_atom": {"about": "The energy to take one atom of the surface into the gas, alone or with ligands from within 5 Å. PET-MAD-S ranked up to 12 unlike atoms that have enough within that reach, mostly with only their own and the nearest others, and DFT relaxed what the easiest of those left behind. That had no further search, so each value is an upper bound on its reaction's energy in this cell. A lone atom was taken from a modified site. Bonds and moves are net changes, since a like atom can drop into the hole. Only these products were tried.", "from_this_surface": [{"leaves_as": "TiBr₄(g)", "its_unpaired_electrons_in_r²SCAN+rVV10": 0, "energy_eV": {"RPBE": 0.58, "rev-vdW-DF2": 3.95, "HSE06": 2.94}, "methods_on_the_sign": "they agree", "bonds_cut": {"Ti–O": 5, "Ti–Br": 3, "Sr–Br": 4, "Br–H": 2}, "net_bonds_gained_by_the_rest": {"Br–H": 2}, "its_ligands": "It had 1 of its 4 ligands, but by the net change it left 1 of those behind, and took 4 from other atoms.", "atoms_tried": 4, "with_the_rest_in_its_lowest_known_form": {"about": "Another calculation reached a lower structure of the remaining atoms, by taking TiBr₄ off the surface with added HBr (12 in the cell), in another structure of that surface. Getting there from this one may take several hops, which weren't calculated.", "energy_eV": {"r²SCAN+rVV10": 3.18, "RPBE": 1.89, "rev-vdW-DF2": 2.82, "HSE06": 2.58}}}, {"leaves_as": "H₂O(g)", "its_unpaired_electrons_in_r²SCAN+rVV10": 0, "energy_eV": {"RPBE": 1.11, "rev-vdW-DF2": 1.91, "HSE06": 1.73}, "methods_on_the_sign": "they agree", "bonds_cut": {"Sr–O": 1, "Ti–O": 2, "O–H": 1}, "its_ligands": "It had 1 of its 2 ligands, and took 1 from other atoms.", "atoms_tried": 8, "largest_move_of_the_rest_Å": 0.74}, {"leaves_as": "SrBr₂(g)", "its_unpaired_electrons_in_r²SCAN+rVV10": 0, "energy_eV": {"RPBE": 2.04, "rev-vdW-DF2": 3.51, "HSE06": 3.06}, "methods_on_the_sign": "they agree", "bonds_cut": {"Sr–O": 2, "Sr–Br": 5, "Br–H": 2}, "net_bonds_gained_by_the_rest": {"Br–H": 2}, "its_ligands": "It had 2 of its 2 ligands, but by the net change it left 1 of those behind, and took 1 from other atoms.", "atoms_tried": 1, "largest_move_of_the_rest_Å": 2.6}]}, "the_modified_layer": {"about": "All in r²SCAN+rVV10, as means over each group. For the surface's own atoms, two numbers are the values before and after the modification. Bonds are judged by distance. A back bond joins two of the starting surface's atoms, other than H and terminal groups, and counts as broken once it's 25% longer or another atom has gone into it. ICOHP (more negative for a stronger covalent bond, and not a bond energy) and the bond order ICOBI come from our DFT code's own, still provisional projection, and compare only between bonds of the same elements. Bader's charges are left out where their basins are in doubt. Löwdin's depend on the projection, and show only trends. An H on an anion can lie near enough to Sr to count as bonded to it, here and in the removals, which is only a contact.", "added_atoms": [{"atoms": "4 Br, bonded to 1 Sr and 1 Ti", "height_over_those_Å": 1.48, "Bader_charge_e": -0.64, "Löwdin_charge_e": -0.46, "Br–Sr": {"length_Å": 2.996, "range_Å": [2.96, 3.03], "ICOHP_eV": -1.01, "ICOBI": 0.14}, "Br–Ti": {"length_Å": 2.593, "range_Å": [2.54, 2.64], "ICOHP_eV": -2.74, "ICOBI": 0.56}}, {"atoms": "2 Br, bonded to 1 Ti", "height_over_those_Å": 2.48, "Bader_charge_e": -0.56, "Löwdin_charge_e": -0.35, "Br–Ti": {"length_Å": 2.484, "ICOHP_eV": -3.47, "ICOBI": 0.75}}, {"atoms": "2 Br, bonded to 1 H", "height_over_those_Å": 1.26, "Bader_charge_e": -0.17, "Löwdin_charge_e": -0.09, "Br–H": {"length_Å": 1.438, "ICOHP_eV": -6.73, "ICOBI": 0.89}}, {"atoms": "2 Br, bonded to 1 H and 1 Sr", "height_over_those_Å": 1.64, "Bader_charge_e": -0.24, "Löwdin_charge_e": -0.15, "Br–Sr": {"length_Å": 3.241, "ICOHP_eV": -0.82, "ICOBI": 0.12}, "Br–H": {"length_Å": 1.454, "ICOHP_eV": -6.46, "ICOBI": 0.85}}, {"atoms": "2 Br, bonded to 2 Sr and 1 Ti", "height_over_those_Å": 1.31, "Bader_charge_e": -0.71, "Löwdin_charge_e": -0.58, "Br–Sr": {"length_Å": 2.833, "ICOHP_eV": -1.19, "ICOBI": 0.15}, "Br–Ti": {"length_Å": 2.836, "ICOHP_eV": -1.63, "ICOBI": 0.31}}, {"atoms": "8 H, bonded to 1 O", "height_over_those_Å": 0.44, "Bader_charge_e": 0.6, "Löwdin_charge_e": 0.39, "H–O": {"length_Å": 0.972, "ICOHP_eV": -9.31, "ICOBI": 0.77}}, {"atoms": "4 H, bonded to 1 Br", "height_over_those_Å": -0.65, "Bader_charge_e": 0.2, "Löwdin_charge_e": 0.19, "H–Br": {"length_Å": 1.446, "ICOHP_eV": -6.6, "ICOBI": 0.87}}], "lowest_and_highest_added_atom_over_the_starting_top_Å": [-0.69, 5.45], "mean_distance_to_the_nearest_like_added_atom_Å": {"H": 3.06, "Br": 3.7}, "the_surface's_atoms": [{"atoms": "8 O, bonded to 1 H of the added atoms", "rise_Å": 0.09, "Bader_charge_e": [-1.25, -1.3], "change_of_Löwdin_charge_e": 0.03, "back_bonds_an_atom": {"before": 4.0, "kept": 4.0}, "kept_back_bonds": {"to": "Sr, Ti", "length_Å": [2.311, 2.511], "ICOHP_eV": [-2.65, -1.61], "ICOBI": [0.409, 0.212]}}, {"atoms": "2 lifted Sr, bonded to 5 Br of the added atoms", "rise_Å": 3.97, "Bader_charge_e": [1.62, 1.57], "change_of_Löwdin_charge_e": -0.09, "back_bonds_an_atom": {"before": 8.0, "kept": 4.0, "broken": 4.0}, "kept_back_bonds": {"to": "O", "length_Å": [2.672, 2.86], "ICOHP_eV": [-0.63, -0.42], "ICOBI": [0.073, 0.048]}}, {"atoms": "8 Ti, bonded to 1 Br of the added atoms", "rise_Å": 0.02, "Bader_charge_e": [2.29, 2.28], "change_of_Löwdin_charge_e": -0.04, "back_bonds_an_atom": {"before": 5.0, "kept": 5.0}, "kept_back_bonds": {"to": "O", "length_Å": [1.929, 1.968], "ICOHP_eV": [-4.84, -4.48], "ICOBI": [0.776, 0.683]}}], "broken_back_bonds_in_the_cell": 8, "held_by_hydrogen_bonds_alone": {"HBr": 2}}, "levels_eV": {"about": "The edges are the highest filled and lowest empty levels on the mesh, from the vacuum over the top face. The whole slab's are often states of its untreated back, so the upper half's take only levels with a third or more of their weight above about the starting slab's middle, and can jump by 1 eV or more as a level crosses that share. They are a thin slab's, which may be surface states, and aren't the bulk's ionisation energy or electron affinity.", "edges": {"r²SCAN+rVV10": {"before": {"whole_slab": [-5.5, -3.78], "upper_half": [-5.5, -3.78]}, "after": {"whole_slab": [-6.72, -5.17], "upper_half": [-7.04, -5.17]}}, "HSE06": {"before": {"whole_slab": [-6.16, -3.3], "upper_half": [-6.16, -3.3]}, "after": {"whole_slab": [-7.44, -4.73], "upper_half": [-7.47, -4.73]}}}, "rise_of_the_vacuum_level_over_the_held_atoms'_potential": {"rev-vdW-DF2": 1.01, "HSE06": 1.28}}, "other_structures": {"others_that_r²SCAN+rVV10_relaxed_to_within_0.01_to_0.2_eV_a_cell": 3, "some_with_other_sites_or_bonds (which needn't be the next lowest)": [{"r²SCAN+rVV10_energy_above_this_one_eV_a_cell": 0.15, "added_atoms": "8 H bonded to 1 O; 4 Br bonded to 1 H and 1 Sr; 4 H bonded to 1 Br; 2 Br bonded to 1 Sr and 1 Ti; 2 Br bonded to 1 Sr and 1 Ti, with at least one of those over 0.6 Å above it; 2 Br bonded to 1 Ti; 2 Br bonded to 2 Sr and 1 Ti, with at least one of those over 0.6 Å above it. Broken bonds of the surface's own: 13."}, {"r²SCAN+rVV10_energy_above_this_one_eV_a_cell": 0.69, "added_atoms": "8 Br bonded to 1 Ti; 8 H bonded to 1 O; 4 Br bonded to 1 H; 4 H bonded to 1 Br. Broken bonds of the surface's own: 0."}, {"r²SCAN+rVV10_energy_above_this_one_eV_a_cell": 1.58, "added_atoms": "12 H bonded to 1 O; 3 Br bonded to 1 Ti; 3 Br bonded to 4 Sr and 1 Ti, with at least one of those over 0.6 Å above it; 1 Br bonded to 1 Sr; 1 Br bonded to 1 Sr and 2 Ti, with at least one of those over 0.6 Å above it; 1 Br bonded to 2 Sr and 1 Ti, with at least one of those over 0.6 Å above it; 1 Br bonded to 2 Sr, with at least one of those over 0.6 Å above it; 1 Br bonded to 2 Ti; 1 Br bonded to 3 Sr and 1 Ti, with at least one of those over 0.6 Å above it. Broken bonds of the surface's own: 41. New ones: 1."}]}, "structure": {"about": "Relaxed in r²SCAN+rVV10, in Cartesian Å, and without its 40 deepest atoms.", "cell": [[11.005, 0.0, 0.0], [0.0, 11.005, 0.0], [0.0, 0.0, 27.0]], "added": ["Br 5.36 2.37 15.24", "Br 10.96 2.43 15.22", "Br 8.40 5.22 15.16", "Br 2.94 5.27 15.16", "H 9.32 4.10 15.12", "H 3.82 4.11 15.12", "H 10.75 1.74 13.97", "H 5.19 1.72 13.97", "Br 0.11 5.77 12.48", "Br 5.62 5.77 12.47", "Br 8.16 2.45 12.34", "Br 2.66 2.45 12.34", "Br 8.24 8.38 12.27", "Br 2.73 8.38 12.27", "Br 0.07 10.94 12.25", "Br 5.57 10.94 12.25", "H 10.26 8.94 10.73", "H 4.75 8.94 10.73", "H 9.01 0.70 10.73", "H 3.51 0.70 10.73", "H 4.94 3.25 10.66", "H 10.44 3.25 10.66", "H 8.83 5.97 9.10", "H 3.33 5.97 9.10"], "others": ["Sr 8.38 5.37 11.93", "Sr 2.88 5.38 11.92", "O 9.95 3.78 10.02", "O 4.45 3.79 10.02", "O 7.15 4.33 9.88", "O 1.64 4.33 9.88", "O 9.95 9.23 9.86", "O 4.45 9.23 9.86", "O 9.32 1.00 9.85", "O 3.81 1.00 9.85", "Ti 0.15 0.04 9.77", "Ti 5.65 0.04 9.77", "O 9.35 6.48 9.75", "O 3.85 6.48 9.74", "Ti 8.11 8.32 9.74", "Ti 2.61 8.32 9.73", "Ti 8.11 2.75 9.72", "Ti 2.61 2.75 9.71", "O 1.18 7.07 9.71", "O 6.68 7.07 9.71", "Ti 0.20 5.53 9.65", "Ti 5.70 5.53 9.65", "O 7.09 9.83 9.63", "O 1.59 9.83 9.63", "O 6.64 1.59 9.62", "O 1.14 1.59 9.62", "O 8.37 2.72 7.91", "O 2.87 2.72 7.90", "O 10.87 10.99 7.89", "O 5.37 10.99 7.89", "O 10.99 5.41 7.88", "O 5.49 5.41 7.88", "O 8.36 8.35 7.87", "O 2.85 8.34 7.87", "Sr 10.96 8.23 7.73", "Sr 5.46 8.23 7.73", "Sr 10.95 2.78 7.69", "Sr 5.45 2.78 7.68", "Sr 8.25 0.01 7.68", "Sr 2.75 0.01 7.68", "O 1.41 1.38 5.95", "O 6.91 1.38 5.95", "O 1.35 9.62 5.94", "O 6.85 9.62 5.94", "Ti 8.22 8.14 5.92", "Ti 2.72 8.14 5.92", "Ti 10.95 5.47 5.90", "Ti 5.45 5.47 5.90", "Ti 8.21 2.80 5.89", "Ti 2.71 2.80 5.89", "Ti 10.95 10.96 5.89", "Ti 5.45 10.96 5.89", "O 9.66 1.42 5.87", "O 4.16 1.42 5.87", "O 6.88 6.89 5.86", "O 1.37 6.89 5.86", "O 4.11 9.67 5.86", "O 9.61 9.67 5.86", "O 4.20 6.94 5.85", "O 1.33 4.08 5.85", "O 9.70 6.94 5.85", "O 6.84 4.08 5.85", "O 9.65 4.13 5.82", "O 4.14 4.13 5.82"]}, "run_times": ["r²SCAN+rVV10 relaxation of the starting surface in our DFT code, with other functionals' single points (104 atoms): 1,175 s on 16 vCPUs (Intel Xeon).", "r²SCAN+rVV10 relaxations of a gas in our DFT code, with other functionals' single points, 4 runs (2 to 5 atoms): 189 to 800 s each on 8 vCPUs (AMD EPYC, AMD EPYC 9755).", "relaxations with the treatment undone, on the learned potential PET-MAD-S (1.6): 40 s on 16 vCPUs (Intel Xeon 6975P-C).", "HSE06 single points in our DFT code, from r²SCAN+rVV10's states, 2 runs (104 to 128 atoms): 51 to 166 s each on one H100.", "basin hopping on the learned potentials PET-MAD-XS and PET-MAD-S (1.6), 3 runs (128 atoms): 2,962 to 5,030 s each on 16 vCPUs (AMD EPYC, Intel Xeon).", "random changes to structures, with no calculation, 2 runs: 8 to 10 s each on 4 vCPUs (AMD EPYC).", "relaxations with a learned potential, and not DFT, 5 runs (128 atoms): 2 to 33 s each on one shared H100.", "r²SCAN+rVV10 relaxations of a coverage's candidates in our DFT code, with other functionals' single points, 3 runs (128 atoms): 1,406 to 5,111 s each on 16 vCPUs (AMD EPYC 9755, Intel Xeon 6975P-C).", "r²SCAN+rVV10 relaxations of the surfaces that products leave behind, in our DFT code, with other functionals' single points, 2 runs (123 to 125 atoms): 1,924 to 3,646 s each on 16 vCPUs (AMD EPYC 9755, Intel Xeon 6975P-C)."]}